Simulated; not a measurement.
{"formula": "PbC2O4", "space_group": "P-1", "property": "Bader charges", "method": {"name": "r²SCAN+rVV10, with Bader's analysis of the density", "program": "our DFT code", "known_error": "In our tests on over 100 crystals, our DFT code's and VASP's mean charges of an element differed by 0.01 e in the median, and by about 0.3 e at most, in perchlorates, where our DFT code's match a calculation with all the electrons."}, "notes": ["A Bader charge is not an oxidation state: in a salt it's usually smaller, and in an alloy it also counts how the atoms share the space.", "Our own script averages the atoms' charges, and gives any maximum of the density on a bond between two like atoms of a non-metal or metalloid to those atoms.", "The values leave out spin–orbit coupling.", "The remaining notes are on the crystal's structure and ground state.", "The gap in r²SCAN+rVV10 is typically 20 to 30% too narrow, by our tests."], "values": {"mean_charges_e": {"Pb": 1.52, "C": 1.75, "O": -1.25}, "mean_basin_volumes_Å3": {"Pb": 22.2, "C": 4.6, "O": 14.5}}, "structure": {"cell": {"a": 5.426, "b": 5.559, "c": 6.874, "alpha": 70.61, "beta": 88.91, "gamma": 67.35}, "sites": [["Pb", "2i", 0.2301, 0.0882, 0.2426], ["C", "2i", 0.148, 0.4511, 0.5476], ["C", "2i", 0.375, 0.6238, 0.0041], ["O", "2i", 0.1975, 0.5886, 0.6403], ["O", "2i", 0.1831, 0.575, 0.0881], ["O", "2i", 0.3188, 0.2361, 0.5219], ["O", "2i", 0.3746, 0.8621, 0.925]], "relaxed_in": "r²SCAN+rVV10", "starting_structure": "a calculated one from the Materials Project"}, "ground_state": {"method": "r²SCAN+rVV10", "program": "our DFT code", "energy_above_hull_meV_per_atom": 70, "magnetic_order": "none"}, "run_times": {"this_property": ["Our DFT code, r²SCAN+rVV10 single point with Bader charges (14 atoms, 245 k-points): 15 s on 16 vCPUs (AMD EPYC)."]}}